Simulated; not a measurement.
{"material": "amorphous SiO₂/largely crystalline HfO₂ with an oxide layer of 75% V and 25% Ta", "family": "dipole layers between amorphous silica and largely crystalline hafnia", "design": {"dopant": "Ta", "codopant": "V", "share": 75}, "added_cations_1e14_per_cm2": {"Ta": 1.81, "V": 5.44}, "method": "Learned potentials made this structure. NEP89 quenched the two films, and PET-MAD relaxed them, and then, with every mass set to 25 u, melted the middle of the stack at 5000 K, held it at 3200 K for 4.5 ps, cooled it to 1400 K in 9 ps and then to 100 K, and relaxed it. r²SCAN at 500 eV (PAW, Γ point, dipole correction) then relaxed it for up to 12 steps, towards 0.12 eV/Å. Atoms tagged 0 stayed where the potentials put them, and those tagged 2 moved as one body. The undoped stacks' and crystalline oxides' values were calculated beforehand in the DFT code, with the same PAW files. A threshold shift is the vacuum step of a blank, which is the same stack with a layer of HfO₂, less this stack's.", "check_against_measurements": "This method missed its check: for six elements, differences between mean shifts were 0.32 V off, where 0.25 was allowed and predicting no change gives 0.44. That supports a large change's direction, and not its size. The other quantities are unchecked. No measured shift was compared for V.", "limits": "There is no silicon channel, gate metal or fixed charge, and the layer was put at the interface by hand. The potentials have no explicit long-range electrostatics. PET-MAD's energies favour large dipoles more than r²SCAN's do, so it probably exaggerates differences between layers. The slab's free faces can set its gap. The melt's height is fixed by an assumed volume for each oxide, which the added thickness mostly repeats.", "note": "This is one small glass. Its step scatters from glass to glass by 0.6 to 1.2 V, depending on the layer, so only the mean of many is a prediction. A state's shares are as the DFT code divides it among the atoms, and another division would give other shares.", "zero_of_the_shifts": "The blank only adds HfO₂ to HfO₂, which should shift nothing, yet its vacuum step lies 0.26 ± 0.05 V from that of the stack with no layer, for an unknown cause. So the zero of these shifts is unsure by about that much, and those from the blank were mostly more negative than the measured ones.", "threshold_shift_of_all_cells_V": {"mean": -0.383, "standard_error": 0.068, "cells": 124, "mean_from_the_stack_with_no_layer": -0.123}, "r2SCAN": {"vacuum_step_hafnia_less_silica_eV": -1.386, "slab_gap_eV": 2.156, "highest_filled_state_shares": {"O": 0.95, "Si": 0.0, "Hf": 0.05, "Ta": 0.0, "V": 0.0}, "lowest_empty_state_shares": {"O": 0.24, "Si": 0.0, "Hf": 0.03, "Ta": 0.0, "V": 0.73}, "threshold_shift_V": -0.233, "largest_force_left_eV_per_angstrom": 0.12, "dopants": {"Ta": {"effective_coordination_number": 4.83, "oxygen_bond_angstrom": 1.917, "share_of_its_oxygens_on_Si": 0.36, "share_of_its_oxygens_on_Hf": 0.18}, "V": {"effective_coordination_number": 4.22, "oxygen_bond_angstrom": 1.743, "share_of_its_oxygens_on_Si": 0.16, "share_of_its_oxygens_on_Hf": 0.56}}, "Si_O_Si_bridges": 44, "oxygens_on_one_Si": 8, "O_O_bonds": 0}, "structure_from_the_learned_potentials": {"cell_angstrom": [10.5, 10.5, 30.0], "elements": "O O O O O O Si Si O Si Si O Si Si O O O Si O O O O O Si O Si O O O O O O Si O O Si Si Si O Si O O O O Si O O O Si O O Si Si Si O Si O O O Si O Si O O O Si O O O Si O O O Hf O Hf O O Hf O O O O O Hf Hf O O O O O O Hf O Hf O O O O Hf O O O O O O Hf Hf Hf Hf O O Hf O O O Hf Hf O O O Hf O O O Hf Hf Hf O Hf O O O Hf Hf O O Hf O O O O O Hf O O O O O O Ta O O O V O V V O V V O O O O O O O O Ta O V", "tags": "0100101101011100000011111000011001011101100101010000111000100011111111112112211222121222121121121111222111121211222221222121222221211211121121111111111111111111111111111111", "positions_angstrom": [[6.141, 8.973, 7.41], [1.156, 4.24, 12.912], [9.391, 1.949, 9.17], [10.166, 5.298, 6.364], [1.081, 7.776, 9.94], [6.963, 2.756, 8.523], [8.337, 3.226, 9.34], [0.158, 0.141, 12.317], [1.742, 6.793, 5.592], [4.789, 8.79, 10.507], [8.683, 5.002, 6.97], [9.452, 0.425, 11.237], [7.377, 4.668, 11.901], [4.185, 9.633, 13.083], [5.403, 3.307, 6.565], [3.148, 7.397, 7.769], [1.824, 9.548, 8.093], [3.17, 6.574, 6.364], [3.683, 3.306, 8.543], [4.172, 9.455, 9.16], [6.085, 9.656, 11.03], [8.162, 1.224, 15.517], [9.914, 7.051, 11.804], [3.443, 3.686, 10.118], [5.014, 7.24, 10.151], [0.199, 6.823, 6.114], [8.494, 9.266, 6.686], [4.538, 7.1, 5.636], [6.724, 8.22, 5.115], [3.208, 2.331, 10.91], [3.255, 2.576, 13.665], [7.877, 6.436, 6.749], [0.592, 8.653, 8.68], [2.276, 4.72, 10.622], [10.077, 9.801, 9.164], [9.08, 0.428, 9.641], [0.846, 7.717, 11.53], [6.852, 9.693, 12.491], [7.638, 0.006, 8.924], [8.755, 7.21, 12.907], [5.695, 9.337, 13.577], [3.407, 5.007, 6.616], [8.854, 4.558, 8.544], [1.912, 6.761, 12.257], [5.357, 8.448, 6.053], [8.101, 5.718, 12.926], [4.016, 9.436, 6.395], [4.06, 0.582, 12.426], [8.147, 7.855, 5.904], [7.968, 3.675, 6.285], [6.979, 1.038, 6.577], [7.304, 10.127, 7.398], [2.908, 1.689, 12.355], [5.503, 5.734, 9.994], [7.485, 0.625, 12.988], [4.506, 4.257, 7.532], [0.11, 7.644, 7.516], [5.345, 5.358, 8.445], [7.848, 8.44, 12.395], [3.329, 9.028, 7.844], [9.567, 7.525, 5.136], [6.842, 2.643, 6.913], [8.14, 3.532, 10.948], [9.932, 0.25, 13.76], [3.805, 8.685, 11.817], [8.656, 1.239, 13.983], [4.763, 4.457, 10.654], [3.294, 9.668, 14.416], [6.928, 5.697, 10.715], [2.304, 5.204, 12.199], [0.867, 9.21, 12.14], [1.362, 1.22, 12.311], [10.242, 3.45, 24.883], [3.13, 9.038, 19.384], [6.494, 7.771, 20.546], [10.241, 10.14, 23.358], [4.991, 9.022, 23.07], [6.694, 5.189, 21.224], [4.873, 6.54, 20.679], [4.99, 6.3, 22.871], [4.992, 3.77, 23.061], [6.739, 3.451, 24.881], [3.187, 7.685, 21.007], [8.491, 9.025, 23.065], [4.988, 1.147, 20.736], [6.741, 4.889, 23.351], [10.243, 6.256, 24.823], [10.239, 1.007, 24.835], [8.741, 3.128, 19.658], [1.49, 9.02, 23.066], [10.15, 7.632, 20.949], [1.391, 5.041, 19.402], [1.49, 7.548, 24.455], [8.506, 7.982, 19.13], [3.233, 3.742, 19.683], [8.492, 3.775, 23.069], [4.035, 7.327, 15.921], [10.075, 5.35, 14.662], [2.977, 4.356, 17.617], [4.416, 5.851, 17.273], [4.998, 1.049, 22.874], [8.491, 6.303, 22.868], [3.238, 8.696, 24.885], [8.613, 0.091, 19.177], [3.202, 10.333, 21.188], [10.235, 3.989, 17.989], [6.676, 3.78, 19.434], [1.491, 2.301, 24.46], [8.251, 6.686, 20.768], [4.99, 7.549, 24.458], [7.91, 5.562, 19.109], [2.926, 9.364, 17.235], [10.243, 4.887, 23.352], [3.241, 6.254, 24.827], [1.495, 6.298, 22.869], [10.239, 8.698, 24.882], [3.241, 10.134, 23.357], [10.274, 9.104, 19.391], [6.74, 6.257, 24.826], [6.741, 8.698, 24.884], [8.492, 1.055, 22.874], [1.552, 1.137, 20.781], [1.493, 3.768, 23.065], [4.967, 5.029, 19.234], [3.242, 3.448, 24.882], [3.242, 4.886, 23.352], [8.49, 7.553, 24.453], [4.992, 2.303, 24.456], [3.243, 1.006, 24.826], [6.888, 9.465, 19.08], [1.487, 1.048, 22.877], [4.892, 2.56, 19.233], [6.728, 8.186, 17.465], [6.741, 10.141, 23.359], [8.527, 1.31, 20.802], [6.738, 2.383, 20.888], [3.247, 5.121, 21.203], [8.491, 2.302, 24.46], [4.943, 10.079, 19.384], [10.238, 10.381, 21.184], [6.745, 1.008, 24.834], [9.276, 2.774, 13.778], [3.254, 2.318, 21.111], [1.422, 6.576, 20.741], [4.561, 4.755, 15.51], [6.378, 5.653, 17.109], [5.6, 2.265, 15.221], [6.409, 0.397, 17.408], [4.23, 7.335, 18.741], [1.48, 7.966, 15.184], [4.755, 3.711, 14.055], [1.442, 2.65, 19.347], [6.851, 10.428, 21.131], [0.979, 6.076, 16.812], [6.734, 1.721, 16.455], [6.291, 3.939, 12.889], [7.571, 6.712, 17.703], [1.183, 4.497, 17.29], [10.135, 5.039, 21.115], [0.114, 3.901, 14.265], [2.978, 8.611, 15.766], [1.057, 3.561, 15.727], [3.683, 4.997, 12.991], [10.393, 2.424, 21.172], [1.468, 10.349, 19.241], [9.266, 7.785, 14.352], [7.061, 2.989, 17.535], [1.399, 7.841, 19.162], [8.855, 6.407, 16.682], [10.286, 7.505, 15.929], [10.154, 8.801, 17.183], [10.405, 3.699, 19.913]]}, "structure_after_r2SCAN": {"cell_angstrom": [10.5, 10.5, 30.0], "elements": "O O O O O O Si Si O Si Si O Si Si O O O Si O O O O O Si O Si O O O O O O Si O O Si Si Si O Si O O O O Si O O O Si O O Si Si Si O Si O O O Si O Si O O O Si O O O Si O O O Hf O Hf O O Hf O O O O O Hf Hf O O O O O O Hf O Hf O O O O Hf O O O O O O Hf Hf Hf Hf O O Hf O O O Hf Hf O O O Hf O O O Hf Hf Hf O Hf O O O Hf Hf O O Hf O O O O O Hf O O O O O O Ta O O O V O V V O V V O O O O O O O O Ta O V", "tags": "0100101101011100000011111000011001011101100101010000111000100011111111112112211222121222121121121111222111121211222221222121222221211211121121111111111111111111111111111111", "positions_angstrom": [[6.141, 8.973, 7.41], [0.829, 4.008, 12.827], [9.391, 1.949, 9.17], [10.166, 5.298, 6.364], [0.981, 7.751, 9.963], [6.963, 2.756, 8.523], [8.33, 3.216, 9.339], [-0.06, 0.012, 12.299], [1.742, 6.793, 5.592], [4.704, 8.744, 10.502], [8.683, 5.002, 6.97], [9.229, 0.305, 11.243], [7.183, 4.453, 11.898], [3.909, 9.345, 13.075], [5.403, 3.307, 6.565], [3.148, 7.397, 7.769], [1.824, 9.548, 8.093], [3.17, 6.574, 6.364], [3.683, 3.306, 8.543], [4.172, 9.455, 9.16], [5.885, 9.707, 11.072], [7.89, 0.96, 15.557], [9.628, 6.955, 11.708], [3.308, 3.629, 10.099], [5.123, 7.27, 10.072], [0.199, 6.823, 6.114], [8.494, 9.266, 6.686], [4.538, 7.1, 5.636], [6.724, 8.22, 5.115], [3.217, 2.234, 10.893], [2.931, 2.313, 13.577], [7.877, 6.436, 6.749], [0.592, 8.653, 8.68], [2.0, 4.491, 10.578], [10.077, 9.801, 9.164], [9.057, 0.419, 9.63], [0.6, 7.583, 11.522], [6.608, 9.552, 12.524], [7.638, 0.006, 8.924], [8.448, 7.036, 12.806], [5.436, 9.198, 13.598], [3.407, 5.007, 6.616], [8.854, 4.558, 8.544], [1.603, 6.544, 12.236], [5.357, 8.448, 6.053], [7.878, 5.518, 12.924], [4.016, 9.436, 6.395], [3.695, 0.282, 12.412], [8.147, 7.855, 5.904], [7.968, 3.675, 6.285], [6.979, 1.038, 6.577], [7.304, 10.127, 7.398], [2.675, 1.481, 12.216], [5.416, 5.719, 9.991], [7.302, 0.42, 13.042], [4.506, 4.257, 7.532], [0.11, 7.644, 7.516], [5.345, 5.358, 8.445], [7.489, 8.225, 12.308], [3.329, 9.028, 7.844], [9.567, 7.525, 5.136], [6.842, 2.643, 6.913], [8.065, 3.411, 10.952], [9.792, 0.225, 13.772], [3.677, 8.42, 11.752], [8.423, 1.071, 14.035], [4.489, 4.584, 10.652], [2.963, 9.174, 14.355], [6.81, 5.51, 10.72], [1.99, 4.983, 12.156], [0.599, 9.043, 12.223], [1.131, 1.073, 12.044], [9.527, 2.737, 24.776], [2.442, 8.422, 19.309], [5.776, 7.116, 20.461], [9.525, 9.427, 23.25], [4.275, 8.309, 22.963], [6.012, 4.525, 21.12], [4.167, 5.906, 20.604], [4.274, 5.587, 22.764], [4.276, 3.057, 22.954], [6.023, 2.738, 24.773], [2.488, 7.033, 20.949], [7.775, 8.312, 22.957], [4.313, 0.502, 20.633], [6.025, 4.176, 23.244], [9.528, 5.543, 24.715], [9.523, 0.294, 24.727], [8.058, 2.474, 19.537], [0.774, 8.307, 22.958], [9.436, 6.94, 20.84], [0.698, 4.422, 19.27], [0.774, 6.835, 24.347], [7.78, 7.398, 19.029], [2.574, 3.092, 19.577], [7.776, 3.062, 22.961], [3.437, 6.768, 15.873], [9.805, 5.214, 14.587], [2.333, 3.805, 17.534], [3.806, 5.282, 17.226], [4.283, 0.336, 22.766], [7.775, 5.59, 22.761], [2.522, 7.983, 24.778], [7.933, -0.504, 19.067], [2.516, 9.667, 21.084], [9.591, 3.378, 17.861], [6.015, 3.178, 19.374], [0.775, 1.588, 24.352], [7.523, 6.067, 20.674], [4.274, 6.836, 24.35], [7.301, 4.961, 19.007], [2.401, 8.852, 17.178], [9.527, 4.174, 23.244], [2.526, 5.54, 24.719], [0.78, 5.584, 22.761], [9.523, 7.984, 24.774], [2.525, 9.421, 23.249], [9.583, 8.475, 19.323], [6.024, 5.544, 24.718], [6.025, 7.985, 24.776], [7.776, 0.342, 22.766], [0.852, 0.498, 20.687], [0.777, 3.055, 22.957], [4.3, 4.412, 19.152], [2.526, 2.735, 24.774], [2.526, 4.173, 23.244], [7.774, 6.84, 24.346], [4.277, 1.59, 24.348], [2.528, 0.293, 24.719], [6.201, 8.913, 18.896], [0.771, 0.335, 22.769], [4.233, 1.945, 19.151], [6.003, 7.582, 17.368], [6.025, 9.427, 23.251], [7.836, 0.668, 20.706], [6.057, 1.738, 20.8], [2.534, 4.449, 21.093], [7.776, 1.589, 24.353], [4.264, 9.498, 19.235], [9.53, 9.699, 21.095], [6.03, 0.295, 24.726], [8.85, 2.647, 13.766], [2.562, 1.655, 20.997], [0.729, 5.929, 20.657], [4.071, 4.229, 15.47], [5.772, 5.065, 17.078], [5.296, 1.852, 15.009], [5.888, -0.155, 17.164], [3.527, 6.722, 18.684], [0.951, 7.581, 15.187], [4.441, 3.403, 13.934], [0.754, 2.032, 19.265], [6.151, 9.768, 21.004], [0.349, 5.627, 16.852], [6.289, 1.236, 16.311], [6.034, 3.718, 12.801], [6.954, 6.162, 17.607], [0.546, 4.039, 17.278], [9.478, 4.334, 21.009], [-0.258, 3.723, 14.159], [2.494, 8.137, 15.693], [0.544, 3.233, 15.595], [3.367, 4.743, 12.952], [9.687, 1.742, 21.056], [0.773, 9.729, 19.151], [8.864, 7.603, 14.281], [6.392, 2.456, 17.462], [0.724, 7.224, 19.109], [8.19, 5.983, 16.488], [9.728, 7.064, 15.866], [9.534, 8.293, 17.18], [9.722, 3.048, 19.774]]}, "run_times": ["melt and quench of 2 cells with the learned potential PET-MAD, 64 runs (172 atoms): 4,335 to 5,712 s each on 4 vCPUs (AMD EPYC).", "r²SCAN relaxation, 128 runs (172 atoms): 114 to 1,247 s each on 16 vCPUs (AMD EPYC, Intel Xeon).", "HSE06 single point, 4 runs (172 atoms): 740 to 2,369 s each on 16 vCPUs (AMD EPYC, Intel Xeon)."]}